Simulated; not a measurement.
{"formula": "Sr2Ag6Zn", "space_group": "P-3m1", "property": "Bader charges", "method": {"name": "r²SCAN, with Bader's analysis of the density", "program": "our DFT code", "known_error": "In our tests on over 100 crystals, our DFT code's and VASP's mean charges of an element differed by 0.01 e in the median, and by about 0.3 e at most, in perchlorates, where our DFT code's match a calculation with all the electrons."}, "notes": ["A Bader charge is not an oxidation state: in a salt it's usually smaller, and in an alloy it also counts how the atoms share the space.", "Our own script averages the atoms' charges, and gives any maximum of the density on a bond between two like atoms of a non-metal or metalloid to those atoms.", "Electrons between the atoms, as in an electride, count as an atom's unless the density has a maximum there."], "values": {"mean_charges_e": {"Sr": 1.38, "Ag": -0.44, "Zn": -0.11}, "mean_basin_volumes_Å3": {"Sr": 19.2, "Ag": 23.5, "Zn": 19.0}}, "structure": {"cell": {"a": 6.079, "c": 6.207}, "sites": [["Sr", "2d", "1/3", "2/3", 0.1533], ["Ag", "6i", 0.1736, 0.8264, 0.6748], ["Zn", "1a", 0, 0, 0]], "relaxed_in": "r²SCAN", "starting_structure": "a calculated one from the Alexandria database"}, "ground_state": {"method": "r²SCAN", "program": "our DFT code", "energy_above_hull_meV_per_atom": 58, "magnetic_order": "none"}, "run_times": {"this_property": ["Our DFT code, r²SCAN single point with Bader charges (9 atoms, 486 k-points): 16 s on 4 vCPUs (AMD EPYC)."]}}